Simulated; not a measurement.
{"formula": "Ra5IrBr5", "space_group": "C2/m", "property": "electric field gradients and quadrupole couplings", "method": {"name": "r²SCAN+rVV10", "program": "dft", "known_error": "These runs use the DFT code's usual PAW data, as the ground state did."}, "notes": ["The gradients are for atoms at rest. Vzz is the tensor's principal value of largest size. A coupling is the size of eQVzz/h, for the isotope's tabulated quadrupole moment Q (Stone, IAEA, INDC(NDS)-0833, 2021). A site's number counts its element's sites in the structure's order.", "Spin–orbit coupling is left out, which can move the gradients at and beside Ir. In our tests it moved some heavy elements' by next to nothing, and Bi's in Bi₂Se₃ by over half.", "The gradients are those of the magnetic state, whose order, uneven filling of the orbitals or slight distortion can give a site a gradient or an asymmetry that the structure's symmetry forbids. Where it makes a site's atoms differ, the largest is given. An NQR line leaves out the hyperfine field of that order, which would split it.", "The remaining notes are on the crystal's structure and ground state.", "Nearly all the compounds of Ra from which the hull is built are copies of like elements' compounds, so a missing competing phase is likelier than usual.", "Without a U, r²SCAN+rVV10 can turn an insulating oxide or halide with moments into a metal.", "r²SCAN+rVV10 can give a metal moments that are too large, or that the real one lacks, and can choose the wrong order."], "caution": "Some of these results are doubtful; see the notes after them.", "structure": {"cell": {"a": 15.815, "b": 6.689, "c": 9.583, "beta": 107.28}, "sites": [["Ra", "2a", 0, 0, 0], ["Ra", "4i", 0.3504, 0, 0.6909], ["Ra", "4i", 0.3643, 0, 0.156], ["Ir", "2b", 0, 0.5, 0], ["Br", "2d", 0, 0.5, 0.5], ["Br", "4i", 0.1826, 0, 0.8521], ["Br", "4i", 0.1973, 0, 0.3305]], "relaxed_in": "r²SCAN+rVV10", "starting_structure": "a guess, made by putting other elements into a known structure and scaling its cell"}, "values": {"sites": {"Ra1": {"Vzz_1e21_V_per_m2": -35.9, "asymmetry": 0.31}, "Ra2": {"Vzz_1e21_V_per_m2": -7.89, "asymmetry": 0.98}, "Ra3": {"Vzz_1e21_V_per_m2": -4.21, "asymmetry": 0.3}, "Ir": {"Vzz_1e21_V_per_m2": 36.0, "asymmetry": 0.26, "Vzz_axis": "towards a neighbouring Ra", "isotope": "191Ir", "quadrupole_coupling_size_MHz": 709, "highest_NQR_line_MHz": 359}, "Br1": {"Vzz_1e21_V_per_m2": -4.1, "asymmetry": 0.39, "isotope": "79Br", "quadrupole_coupling_size_MHz": 30.6, "highest_NQR_line_MHz": 15.7}, "Br2": {"Vzz_1e21_V_per_m2": -2.25, "asymmetry": 0.45, "isotope": "79Br", "quadrupole_coupling_size_MHz": 16.8, "highest_NQR_line_MHz": 8.67}, "Br3": {"Vzz_1e21_V_per_m2": -1.62, "asymmetry": 0.63, "isotope": "79Br", "quadrupole_coupling_size_MHz": 12.1, "highest_NQR_line_MHz": 6.44}}}, "ground_state": {"method": "r²SCAN+rVV10", "program": "dft", "energy_above_hull_meV_per_atom": 100, "magnetic_order": "antiferromagnetic"}, "notes_on_the_results": {"notes": ["By Löwdin's projections in the DFT code, Ir's d orbitals hold 8.33 electrons, and dxy + dx²−y² − (dxz + dyz)/2 − dz² is +0.02, with z along the axis of Vzz. These counts move charge from anions to cations, so they compare only between sites with like neighbours, and to about 0.03 electron. A positive imbalance makes Vzz more positive, but uneven p orbitals, which aren't counted, often outweigh it.", "The gradient at Ir is less sure than the known error says.", "At Ra1, Ra2, Ra3, Br1, Br2 and Br3, a coarser mesh of k-points may change the gradient by up to a quarter, or by 0.04 × 10²¹ V/m² where it is small.", "We haven't compared a gradient at Ra1, Ra2 and Ra3 with measurement, so the known error doesn't cover it.", "Where the asymmetry is near 1, Vzz's sign and axis say little.", "The remaining notes are on the crystal's structure and ground state.", "In its magnetic order, a distortion strains the crystal by up to 0.6% and shifts atoms by up to 0.04 Å, which is averaged out in the structure that is given.", "The ground state leaves out spin–orbit coupling, which would change its few states at the Fermi level."]}, "run_times": {"this_property": ["r²SCAN+rVV10 single point with electric field gradients (22 atoms, 224 k-points, spin-polarised): 5.5 min on 60 vCPUs (Intel Xeon).", "r²SCAN+rVV10 single point with electric field gradients on a coarser k-mesh as a check (22 atoms, 108 k-points, spin-polarised): 7.9 min on 16 vCPUs (Intel Xeon).", "r²SCAN+rVV10 single point, with its SCF unconverged (22 atoms, 108 k-points, spin-polarised): 24 min on 16 vCPUs (Intel Xeon).", "r²SCAN+rVV10 single point (22 atoms, 108 k-points, spin-polarised): 19 min on 32 vCPUs (Intel Xeon).", "Together these used 24 vCPU-hours."]}}